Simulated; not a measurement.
{"formula": "MoN", "space_group": "P6_3/mmc", "property": "thermal expansion", "method": {"name": "harmonic phonons by finite displacements in r²SCAN", "program": "Our DFT code for the forces and phonopy 4.13 for the interpolation, with our own scripts for the force constants and sums", "known_error": "In our tests of r²SCAN, 11 of 136 crystals with a measured structure had an imaginary mode, and in 7 crystals whose lowest mode was at 20i to 73i cm⁻¹, VASP's lay within 9 cm⁻¹ of it."}, "notes": ["The electrons are smeared by 0.15 eV, which weakens any anomaly that comes from the Fermi surface.", "In a metal an imaginary mode can depend on the functional: in our test on a compound without moments, one of about 70i cm⁻¹ in r²SCAN was a real 75 in PBEsol.", "The k-points can move a metal's low modes far: in our tests a denser mesh raised one by half in one metal, and made a large imaginary one real in another.", "The remaining notes are on the crystal's structure and ground state.", "A measured crystal that otherwise matches it is reported with a distortion to a lower symmetry, which the calculated one lacks."], "caution": "Some of these results are doubtful; see the notes after them.", "structure": {"cell": {"a": 2.847, "c": 5.673}, "sites": [["Mo", "2a", 0, 0, 0], ["N", "2c", "1/3", "2/3", 0.25]], "relaxed_in": "r²SCAN", "starting_structure": "a calculated one from the Materials Project"}, "values": {"mean_linear_expansion_at_300_K_1e-6_per_K": null}, "ground_state": {"method": "r²SCAN", "program": "our DFT code", "energy_above_hull_meV_per_atom": 60, "magnetic_order": "none"}, "notes_on_the_results": {"notes": ["No expansion was calculated, since the quasi-harmonic approximation needs every phonon to be real.", "The imaginary modes weren't calculated again with more k-points, although too few can make one where the bands are steep.", "There are imaginary modes at 4 of the 8 wavevectors that were calculated. The lowest calculated mode is 225i cm⁻¹ at M. It has 86% of its kinetic energy on Mo and 14% on N, and moves the atoms mostly perpendicular to c. So the crystal, as calculated, would distort at 0 K, unless zero-point motion prevents it. Heat can make such a structure stable, which harmonic phonons can't show.", "The remaining notes are on the crystal's structure and ground state.", "Another structure of this formula, a measured one (COD 1532798) in space group P6_3mc, lies 27 meV per atom below the crystal."]}, "run_times": {"this_property": ["Our DFT code, r²SCAN single point (4 atoms, 4,000 k-points): 8 s on 4 vCPUs (AMD EPYC).", "Our DFT code, r²SCAN single point, 18 runs: from 12 s (4 atoms, 4,000 k-points) to 65 s (16 atoms, 1,000 k-points) on 16 vCPUs, summing to 11 min.", "phonopy, phonon spectrum and thermal properties from given force constants (4 atoms): 2 s on 4 vCPUs (AMD EPYC).", "phonopy, phonon density of states from given force constants (4 atoms): 2 s on 4 vCPUs (AMD EPYC).", "Together these used 2.9 vCPU-hours."]}}